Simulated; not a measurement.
{"formula": "Ti2O2F3", "space_group": "Cc", "property": "Bader charges", "method": {"name": "r²SCAN+U (U = 1.4 eV on Ti), with Bader's analysis of the density", "program": "our DFT code", "known_error": "In our tests on over 100 crystals, our DFT code's and VASP's mean charges of an element differed by 0.01 e in the median, and by about 0.3 e at most, in perchlorates, where our DFT code's match a calculation with all the electrons."}, "notes": ["Sites are numbered by element in the order of the structure's list, and are given only where an element's atoms differ by 0.05 e or more.", "A Bader charge is not an oxidation state: in a salt it's usually smaller, and in an alloy it also counts how the atoms share the space.", "Our own script averages the atoms' charges, and gives any maximum of the density on a bond between two like atoms of a non-metal or metalloid to those atoms.", "The remaining notes are on the crystal's structure and ground state.", "In our tests on five chlorides and bromides, the gap in r²SCAN with a U was up to 1.5 eV too narrow. We have tested no fluoride, whose gap may be several eV too narrow.", "r²SCAN+U can choose the wrong magnetic order, or give one to a crystal that really has none.", "A U can give moments to a compound with one d electron that really has none, as it does the metal SrVO₃, and VO₂, whose ions really pair.", "With a U, an order of the d orbitals can distort a crystal far more than it really does."], "caution": "The crystal's structure or ground state is in some doubt; see the notes after the results.", "values": {"mean_charges_e": {"Ti": 2.33, "O": -1.21, "F": -0.74}, "charges_of_unlike_sites_e": {"Ti1": 2.46, "Ti2": 2.2}, "mean_basin_volumes_Å3": {"Ti": 7.4, "O": 12.9, "F": 13.3}}, "structure": {"cell": {"a": 12.618, "b": 4.791, "c": 5.479, "beta": 103.46}, "sites": [["Ti", "4a", 0, 0.2353, 0], ["Ti", "4a", 0.1934, 0.2601, 0.4136], ["O", "4a", 0.0426, 0.0611, 0.3215], ["O", "4a", 0.1334, 0.4304, 0.0664], ["F", "4a", 0.2403, 0.0659, 0.7466], ["F", "4a", 0.3487, 0.3889, 0.4541], ["F", "4a", 0.447, 0.0558, 0.188]], "relaxed_in": "r²SCAN+U (U = 1.4 eV on Ti)", "starting_structure": "a guess, made by putting other elements into another crystal's structure, and relaxing or resizing it with learned potentials"}, "ground_state": {"method": "r²SCAN+U", "program": "our DFT code", "energy_above_hull_meV_per_atom": 15, "magnetic_order": "ferromagnetic", "kind_of_order_is_decided_in_this_method": false}, "notes_on_the_results": {"notes": ["The remaining notes are on the crystal's structure and ground state.", "The crystal's relaxation began in space group P-1 with 14 atoms in the primitive cell, and didn't keep that symmetry.", "The magnetic order is undecided, since the lowest states are too close to rank with confidence."]}, "run_times": {"this_property": ["Our DFT code, r²SCAN+U single point with Bader charges (14 atoms, 240 k-points, spin-polarised): 60 s on 16 vCPUs (Intel Xeon)."]}}